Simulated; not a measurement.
{"formula": "Ge3TeSe2", "space_group": "P3m1", "property": "surface energy and band edges", "of": {"face": "(1 0 -1 0)", "terminations": ["GeSe, with GeSe at 1.16 Å beneath it as cut", "GeTe, with GeSe at 1.16 Å beneath it as cut"]}, "method": {"name": "r²SCAN+rVV10 on a slab", "program": "dft"}, "notes": ["The slab's two sides differ, so its energy and stress are their means, and any pair of numbers is in the order of the terminations.", "The slab is bare and stoichiometric. A learned potential (PET-OMat) chose its cut.", "The values leave out spin–orbit coupling.", "The remaining notes are on the crystal's structure and ground state.", "Without spin–orbit coupling, a narrow gap in r²SCAN+rVV10 of a compound of Sb, Te, Hg or Tl can be too wide as well as too narrow.", "With spin–orbit coupling a gap in r²SCAN+rVV10 is usually too narrow, so it needn't be nearer the real one than the gap without."], "caution": "Some of these results are doubtful; see the notes after them.", "values": {"mean_surface_energy_J_per_m2": null, "ionisation_energy_eV": null, "electron_affinity_eV": null}, "structure": {"cell": {"a": 4.007, "c": 10.456}, "sites": [["Ge", "1a", 0, 0, 0], ["Ge", "1b", "1/3", "2/3", 0.323], ["Ge", "1c", "2/3", "1/3", 0.6801], ["Te", "1a", 0, 0, 0.4702], ["Se", "1b", "1/3", "2/3", 0.8038], ["Se", "1c", "2/3", "1/3", 0.1246]], "relaxed_in": "r²SCAN+rVV10", "starting_structure": "a calculated one from the Open Quantum Materials Database", "slab": {"atoms": 42, "thickness_A": 24.3, "surface_cell": {"a": 4.01, "b": 10.46, "gamma": 90.0}}}, "ground_state": {"method": "r²SCAN+rVV10", "program": "dft", "energy_above_hull_meV_per_atom": 55, "magnetic_order": "none"}, "notes_on_the_results": {"notes": ["As cut, the slab has an electric field inside, from a polar cut or from charge that passes between its sides, and it wasn't relaxed. Another termination of this face needn't have one. Such a field tilts a slab's levels, and makes its energy depend on its thickness. So its figures are unreliable, and none is given as a value.", "The cut breaks 7.2 Ge–Se (2.65 to 3.11 Å) and 7.2 Ge–Te (2.78 to 3.19 Å) bonds per nm², besides 4.8 Ge–Se (3.09 Å) contacts, for the two new faces together."], "on_the_method": {"known_error": "None applies, since it gives no value."}}, "run_times": {"this_property": ["The learned potential PET-OMat, first guess at the structure, which DFT may not use (6 atoms): 12 s on 4 vCPUs (Intel Xeon).", "The learned potential PET-OMat, screening and relaxations of candidate slabs, 6 runs (at most 128 atoms): from 22 s (1 face) to 2.7 min (13 faces) on 16 vCPUs, summing to 6.8 min.", "r²SCAN+rVV10 single point, 31 runs: from 8 s (6 atoms, 1,372 k-points) to 4.8 min (84 atoms, 35 k-points, cell with vacuum) on 16 vCPUs (AMD EPYC), summing to 42 min.", "r²SCAN+rVV10 single point, 4 runs: from 10 s (6 atoms, 196 k-points) to 18 s (6 atoms, 210 k-points) on 4 vCPUs (AMD EPYC), summing to 54 s.", "r²SCAN+rVV10 single point, 4 runs: from 31 s (12 atoms, 132 k-points) to 54 s (6 atoms, 255 k-points) on 4 vCPUs, summing to 2.8 min.", "r²SCAN+rVV10 relaxation in a fixed cell, 6 runs (cell with vacuum): from 53 s (36 atoms, 12 k-points, 6 steps) to 6.2 min (84 atoms, 9 k-points, 12 steps) on 16 vCPUs (AMD EPYC), summing to 16 min.", "r²SCAN+rVV10 single point with band energies, 3 runs (bands at 17 k-points, cell with vacuum): from 99 s (54 atoms, 15 k-points) to 5.7 min (84 atoms, 12 k-points) on 16 vCPUs (AMD EPYC), summing to 11 min.", "r²SCAN+rVV10 single point with band energies (6 atoms, 144 k-points, bands at 1 k-point): 7 s on 4 vCPUs (AMD EPYC).", "HSE06 single point with band energies, 2 runs (6 atoms, 144 k-points): 24 s (bands at 1 k-point) and 34 s (bands at 5 k-points) on 16 vCPUs (AMD EPYC).", "HSE06 single point, 3 runs (cell with vacuum): from 2.9 min (36 atoms, 6 k-points) to 3.4 min (60 atoms, 4 k-points) on 16 vCPUs (AMD EPYC), summing to 9.6 min.", "Together these used 23 vCPU-hours.", "These runs were for 11 cuts of its faces together."]}}